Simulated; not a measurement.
{"step": "AlI3* → AlI2* + I*", "covered_by": "I*, 3 in the cell, or 3.3 a nm²", "face": "CoAl(110)", "about": "Part of a network of reactions for the thermal atomic layer deposition of CoAl on itself. The slab was cut from the crystal at rev-vdW-DF2's lattice (a = 2.839 Å), and is 6.2 Å thick, with its lowest 50% of atoms held and Al and Co outermost. It's the face that NiAl and RhAl have lowest in rev-vdW-DF2, and its surface energy is 5% above that of CoAl's own lowest, (210), at the middle of the film's range of chemical potentials. In rev-vdW-DF2's tests of this slab with Cl, CO and an adatom, a finer k-mesh than the energies' moved an energy of adsorption by up to 0.02 eV (0.8%), a wider cell (where the site was the same) by 0.006 eV (0.3%), and more held layers by 0.04 eV (1.9%), where the percentages are of those energies' mean size. The clean slab has no moment in rev-vdW-DF2, but r²SCAN+rVV10 has a magnetic state that is 41 meV an atom lower, which isn't used.", "method": "Plane-wave PAW DFT in our DFT code. rev-vdW-DF2 made the structures and vibrations, from starts that learned potentials proposed, and r²SCAN+rVV10, optB88-vdW and RPBE are single points on those structures. optB88-vdW is close kin to rev-vdW-DF2, so their agreement shows little. RPBE has no dispersion, so it binds large fragments too weakly, to the slab and to each other. A star marks what is adsorbed. Energies are electronic, with no zero-point energy unless they say so. PET-MAD ran with D3 dispersion. The slab is Al32Co32, with its lowest 32 atoms held, in a cell of 0.91 nm² by 22.5 Å, with a dipole correction. Its k-mesh is 2×2 shifted for structures and 3×3 shifted for energies, which are extrapolated from a Gaussian smearing of 0.2 eV. Each energy had a search for lower electronic states. rev-vdW-DF2's also tested for a magnet, and the other methods have spin only where it found one. In a bond or a structure the slab's atoms are marked (s) and the layer's (l), and z is from the slab's highest atom under the layer alone. Atoms count as bonded within 1.22 times the sum of their covalent radii plus 0.1 Å, and hollows of different stacking aren't told apart. Wavenumbers are with the slab held still, so by the reduced mass the stretch of a bond to one of its atoms is too low, by up to about half where that atom is much the lighter. The layer is held still too, so the stretch of a heavy atom's bond to one of its light atoms can be several times too low. The layer's copies are spectators, and whatever the equation names is added to them. Every structure has that same count, which stay whole on the slab but are arranged anew, and its energy is taken against the layer alone, as its own search arranged it, which needn't be the lowest way. What is added can squeeze the spectators into the rest of a small cell, which can cost more than on a wide face at this coverage. Only a metal atom that is added, bare or in a complex, may bond to spectators, and not if one of its ligands is their like. Any other bond to one counts as another species, and so as another step. Whether such a layer would form, or last at a process's temperature, isn't tested here. Each reactant and product is at its lowest found, in a cell of its own with the whole layer. But AlI3* was sought by landing the free molecule, so a lower form may lie behind a barrier. A path may pass through such a form, and the values still count from the given one.", "the_layer_alone_in_rev-vdW-DF2": {"copies_by_their_bonds": {"I to 2 Al and 2 Co": 3}}, "search": "The learned potential PET-MAD began 18 scans and 40 guesses with the bonds half made, tried tops in 64 further arrangements of the spectators, and refined the lowest. DFT tried 3 of its lowest paths, and a lower one may exist. Moves between sites, of the spectators too, are taken to be faster than the step.", "known_errors": ["Against 15 barriers of small molecules on Ru, Rh, Ir and NiAl, derived from measurements (three are those of functionals that match molecular beams, one of them RPBE), the mean absolute error was 0.41 eV (46% of the mean size) in rev-vdW-DF2, 0.50 (55%) in r²SCAN+rVV10, 0.35 (39%) in optB88-vdW and 0.16 (18%) in RPBE. On average rev-vdW-DF2 put the 7 from the gas 0.56 eV (77%) too low, the 5 splittings on the surface 0.29 eV (31%) too low and the 3 recombinations 0.28 eV (22%) too high. In rev-vdW-DF2, 29 differences between them of over 0.2 eV (0.87 on average) were 58% off, and 86% had the right sign. So rev-vdW-DF2 missed our pass mark (0.2 eV and 25%, with differences under 50% off and 85% right in sign). RPBE met it. Trends between faces are barely tested. No measured case had a halogen, a precursor or a large ligand, or was on Mo or a silicide.", "In all 26 whole reactions that were checked against tabulated enthalpies (of metal halides, carbonyls and RuO₄), all four methods put the way from the gaseous precursor to the film too far uphill, by a mean 1.6 to 1.9 eV a molecule (47% to 57% of the mean size). Their spread doesn't show this error, and how it's shared among the steps is unknown.", "That check is of clean faces. Among spectators only two values were checked, water's binding among O on Ru and CO's barrier to burning among O on Rh (with 0.44 of a layer, against the measured 0.5), and the mean absolute error was 0.18 eV (20% of the mean size) in rev-vdW-DF2, 0.33 (37%) in r²SCAN+rVV10, 0.18 (21%) in optB88-vdW and 0.27 (30%) in RPBE. These are too few for a pass.", "A lower arrangement may exist. A fragment that is no step's reactant has seldom had such a start.", "Of 161 random states and tops on covered faces, a search twice as long from another seed found one lower by over 0.1 eV for 29 (18%), by 1.12 eV at most, and only a higher one for 25. It found one for 1 of the 2 that had none.", "In 14 random cases with no spin in the narrower cells, VASP's r²SCAN+rVV10 gave the saddles' heights over their two ends within 0.008 eV of this program's on average (1.0% of their mean size), and 0.04 eV at worst."], "outcome": "The top is a saddle that was converged on DFT's forces, with a negative curvature along its mode. DFT relaxations from its two sides gave the structures before and after it. Those could stop at 0.05 eV/Å, so either may be a shelf and no true minimum.", "top_above_the_reactants_eV": {"covered": {"rev-vdW-DF2": 0.2, "r²SCAN+rVV10": 0.24, "optB88-vdW": 0.23, "RPBE": 0.24, "range": "0.04 eV, 18% of their mean size (0.04 eV without RPBE)"}, "clean": {"rev-vdW-DF2": 0.13, "r²SCAN+rVV10": 0.19, "optB88-vdW": 0.08, "RPBE": 0.11}}, "top_above_the_free_molecule_eV": {"covered": {"rev-vdW-DF2": -2.52, "r²SCAN+rVV10": -2.69, "optB88-vdW": -2.46, "RPBE": -0.67, "range": "2.02 eV, 97% of their mean size (0.23 eV without RPBE)", "signs": "agree"}, "clean": {"rev-vdW-DF2": -3.43, "r²SCAN+rVV10": -3.71, "optB88-vdW": -3.27, "RPBE": -1.98}}, "rise_of_the_top_from_the_clean_face_eV": {"rev-vdW-DF2": 0.91, "r²SCAN+rVV10": 1.02, "optB88-vdW": 0.82, "RPBE": 1.31, "range": "0.49 eV, 48% of their mean size (0.20 eV without RPBE)", "signs": "agree"}, "entrance": "PET-MAD pressed the molecule through the layer onto the slab and lifted it off in several ways, and DFT relaxed only the highest point of the lowest one or two, with the height of its centre held and springs that keep its bonds from stretching far, which can raise it. A point whose layer then moved by over 0.8 Å is passed over, so the easiest way in may be lower. It lay 4.4 Å from the slab, and at -0.59 eV against the free molecule in rev-vdW-DF2. So no clear barrier over the gas was seen, but the potential may hide one further in.", "rates": {"about": "By transition-state theory, at kT/h over the highest in free energy of the top and the two sides, with no tunnelling, diffusion or count of equivalent paths. Where two fragments meet, a constant is per site, and is to be multiplied by both coverages. The adsorbate's atoms vibrate harmonically on a rigid slab, with imaginary modes and those under 50 cm⁻¹ raised to that, which understates the entropy of what is loosely bound. They leave out the layer's own vibrations and the entropy of its arrangements. The products apart have no energy here, so no rise to them is counted.", "°C": [200, 300, 400], "forward": {"rev-vdW-DF2_zero_point_change_to_the_top_eV": -0.01, "rev-vdW-DF2_prefactor_over_the_top_at_300_°C_per_s": "4.0e+12", "log10_rate_constant_per_s": {"rev-vdW-DF2": [10.5, 10.9, 11.1], "r²SCAN+rVV10": [10.1, 10.5, 10.8], "optB88-vdW": [10.3, 10.7, 11.0], "RPBE": [10.1, 10.5, 10.9], "range": [0.4, 0.4, 0.3], "range_without_RPBE": [0.4, 0.4, 0.3]}}, "from_the_gas": {"about": "Of an ideal gas that is trapped at every collision, and then either leaves or takes this step, on 15 sites a nm². It assumes a free way to where the path begins, which may be a ready hole in the layer, so the real chance may be orders of magnitude lower.", "collisions_per_site_and_s_at_10_Pa": [4000.0, 3600.0, 3400.0], "log10_chance_per_collision_if_the_way_in_is_free": {"rev-vdW-DF2": [0.0, 0.0, 0.0], "r²SCAN+rVV10": [0.0, 0.0, 0.0], "optB88-vdW": [0.0, 0.0, 0.0], "RPBE": [0.0, -0.1, -0.3], "range": [0.0, 0.1, 0.3], "range_without_RPBE": [0.0, 0.0, 0.0]}}}, "in_rev-vdW-DF2": {"apart": {"AlI3*": "Al to 2 Al and 1 Co; I to 1 Co; I to 2 Al and 1 Co", "I*": "I to 2 Al and 2 Co"}, "along_the_path": {"before": {"eV_against_the_top_on_the_structures_mesh": -0.2, "parting_Al1–I2_Å": 2.76, "bonded": "Al to 2 Al and 1 Co; I to 1 Co; I to 2 Al and 1 Co"}, "top": {"eV_against_the_top_on_the_structures_mesh": 0.0, "parting_Al1–I2_Å": 3.74, "bonded": "Al to 2 Al and 2 Co; I to 1 Co; I to 2 Al and 1 Co"}, "after": {"eV_against_the_top_on_the_structures_mesh": 0.0, "parting_Al1–I2_Å": 3.93, "bonded": "Al to 2 Al and 2 Co; I to 1 Co; I to 2 Al and 1 Co"}}, "at_the_top": {"bonds_to_the_slab_Å": {"Al1–Co(s)": [2.24, 2.85], "Al1–Al(s)": [2.79, 3.01], "I2–Co(s)": [2.56], "I4–Co(s)": [2.62], "I4–Al(s)": [2.96, 3.21]}, "own_bonds_Å": {"Al1–I3": 2.51, "Al1–I4": 3.08}, "bader_charge_e": 0.04, "bader_charges_e": {"Al1": 1.52, "I2": -0.36, "I3": -0.68, "I4": -0.44}, "work_function_eV": {"the_layer_alone": 4.6, "with_it": 5.04}, "wavenumbers_cm-1": "20i 25 28 39 48 58 71 98 108 118 156 425", "to_the_nearest_spectators_Å": ["Al1–I(l) 3.58", "I4–I(l) 3.81", "I4–I(l) 3.99"], "structure_Å": "Al1 0.00 0.00 1.89; I2 -2.27 -2.92 2.45; I3 -0.29 0.45 4.34; I4 2.22 -2.09 2.35; Al(s) -1.45 1.82 -0.03; Al(s) 1.88 -0.49 -0.12; Co(s) 1.03 1.82 -0.05; Co(s) -0.59 -0.45 -0.22; Co(s) -2.25 -2.83 -0.10; Al(s) 0.21 -2.78 -0.05; Co(s) 2.71 -2.78 -0.12; I(l) 1.90 3.03 2.11; I(l) 1.15 -5.75 2.32; I(l) 5.19 0.56 2.06"}}, "doubts": ["Some of these results are doubtful; see the notes after them."], "notes_on_the_results": {"doubts": ["On PET-MAD 92 of 112 starts of AlI3* on the clean face broke up, so it may split as it lands. Its state is only the lowest that stayed whole.", "In AlI3* on the clean face one Al–I bond is 3.16 Å, against another's 2.51, so that ligand has nearly left.", "In AlI3* on the clean face one Al–I bond is 3.16 Å, against another's 2.51, so that ligand has nearly left."]}, "run_times": ["a search for a fragment's layers with the learned potential PET-MAD (74 atoms): 1,195 s on 16 vCPUs (AMD EPYC).", "anneals by molecular dynamics, and relaxations with a learned potential, and not DFT (67 atoms): 94 s on one shared H100.", "relaxations with a learned potential, and not DFT (67 atoms): 1 s on one shared H100.", "rev-vdW-DF2 relaxation of a slab in our DFT code, 3 runs (67 atoms): 42 to 60 s each on 16 vCPUs (AMD EPYC).", "rev-vdW-DF2 single point on a slab in our DFT code, with a search for lower electronic states, 3 runs (67 to 71 atoms): 28 to 578 s each on 16 vCPUs (AMD EPYC, Intel Xeon).", "a search for a fragment's poses with the learned potential PET-MAD (68 atoms): 641 s on 16 vCPUs (AMD EPYC).", "a search for a step's saddles with the learned potential PET-MAD, 2 runs (68 to 71 atoms): 441 to 794 s each on 16 vCPUs (AMD EPYC).", "a search for a fragment's poses among spectators with the learned potential PET-MAD (71 atoms): 453 s on 16 vCPUs (AMD EPYC).", "rev-vdW-DF2 search for a saddle and its ends in our DFT code, with the learned potential PET-MAD choosing the steps (71 atoms): 325 s on 16 vCPUs (AMD EPYC).", "r²SCAN+rVV10 single point on a slab in our DFT code, with a search for lower electronic states, 2 runs (67 to 71 atoms): 112 to 128 s each on 16 vCPUs (AMD EPYC, Intel Xeon).", "optB88-vdW single point on a slab in our DFT code, with a search for lower electronic states, 2 runs (67 to 71 atoms): 41 to 42 s each on 16 vCPUs (AMD EPYC, Intel Xeon).", "RPBE single point on a slab in our DFT code, with a search for lower electronic states, 2 runs (67 to 71 atoms): 31 to 37 s each on 16 vCPUs (AMD EPYC, Intel Xeon).", "rev-vdW-DF2 force constants of an adsorbate by finite differences in our DFT code (71 atoms): 325 s on 16 vCPUs (Intel Xeon)."]}